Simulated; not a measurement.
{"formula": "Cs2NaSb", "space_group": "P6_3/mmc", "property": "refractive index and optical absorption", "method": {"name": "r²SCAN+rVV10 by independent particles, moved to HSE06's gap, without excitons, local fields, phonons or spin–orbit coupling", "program": "dft", "known_error": "In our tests on 54 crystals with direct gaps over 1.2 eV, it missed the refractive index measured below the gap by 3% on average, while Abbe numbers were about a quarter too high, and absorption near the edge was often only half the measured."}, "notes": ["If p, d or f levels of Sb form a band edge, spin–orbit coupling mixes them, which can brighten a weak or forbidden transition, though not one that parity forbids, and can shrink the spread between polarisations.", "The onsets share the error of HSE06's gap. In our tests on 150 semiconductors to which it gave 1 to 4 eV, HSE06 missed the measured gap by 0.3 eV on average, and was up to about 1 eV too narrow in ionic ones.", "The remaining notes are on the crystal's structure and ground state.", "Without spin–orbit coupling, a narrow gap in r²SCAN+rVV10 of a compound of Sb, Te, Hg or Tl can be too wide as well as too narrow.", "With spin–orbit coupling a gap in r²SCAN+rVV10 is usually too narrow, so it needn't be nearer the real one than the gap without."], "caution": "Some of these results are doubtful; see the notes after them.", "structure": {"cell": {"a": 5.76, "c": 12.361}, "sites": [["Cs", "4f", "1/3", "2/3", 0.5858], ["Na", "2b", 0, 0, 0.25], ["Sb", "2c", "1/3", "2/3", 0.25]], "relaxed_in": "r²SCAN+rVV10", "starting_structure": "a calculated one, made by putting other elements into a structure from the Materials Project or the Crystallography Open Database and relaxing it with the learned potential PET-OMat"}, "values": {"refractive_index_at_long_wavelengths": 2.6, "electronic_permittivity": 6.77, "refractive_index_at_589_nm": 3.31, "refractive_index_at_589_nm_by_polarisation": {"across c": 3.34, "along c": 3.29}, "birefringence_at_long_wavelengths": 0.086, "birefringence_at_589_nm": 0.05, "abbe_number": null, "onset_of_direct_absorption_at_1_per_μm_eV": 1.36, "onset_above_band_gap_eV": 0.3, "onset_of_direct_absorption_at_10_per_μm_eV": 1.85, "direct_absorption_at_589_nm_per_μm": 27, "efficiency_of_an_ideal_solar_cell_0.5_μm_thick_by_direct_absorption_percent": 23.9}, "ground_state": {"method": "r²SCAN+rVV10", "program": "dft", "energy_above_hull_meV_per_atom": 0, "magnetic_order": "none"}, "notes_on_the_results": {"notes": ["Every transition is moved up by 0.22 eV, which makes the least direct gap 1.06 eV, as in HSE06. That is also its band gap.", "The transition across r²SCAN+rVV10's least direct gap, at Γ, is forbidden or nearly so: its Kane energy 2|p|²/m is under 0.01 eV. The first transition at that point whose mean Kane energy is 1 eV or more lies 0.27 eV higher.", "Some polarisation reaches 1 per μm at 1.34 eV, and at 1.44 eV all of them do, a spread of 0.10 eV. By axis, it is first reached at 1.34 eV across c and 1.44 eV along c.", "Up to 8 eV, the mean ε₂, smoothed by 0.1 eV, has peaks of 9.3 at 2.3 eV, 8.0 at 3.2 eV and 2.2 at 6.2 eV.", "Light of 589 nm lies above the direct gap, so the index there is the real part of a complex one, which we haven't tested and which can change fast with the wavelength. The mean index doesn't rise from 656 nm to 486, where it is 3.88 and 1.87, so it has no Abbe number.", "Sunlight (AM1.5G) offers 45.3 mA/cm² above the band gap of 1.06 eV, of which a film 500 nm thick on a mirror, with no reflection at its front, absorbs 34.3. With only the radiative loss of a perfect absorber with that gap, a film's efficiency would be 23.9%.", "Spin–orbit coupling, which is left out, narrows the least direct gap by 0.18 eV, and may move the onsets by as much."]}, "run_times": {"this_property": ["HSE06 single point with band energies (8 atoms, 75 k-points, bands at 5 k-points): 29 s on 16 vCPUs (Intel Xeon).", "r²SCAN+rVV10 single point with independent-particle optics (8 atoms, 108 k-points, 101 bands, k·p interpolation between the k-points): 55 s on 4 vCPUs (Intel Xeon).", "r²SCAN+rVV10 single point with independent-particle optics (8 atoms, 108 k-points, 1 k-point for the optics, 16 empty bands): 26 s on 4 vCPUs (Intel Xeon).", "Together these used 13 vCPU-minutes."]}}